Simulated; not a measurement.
{"formula": "CeCr4Am3O12", "space_group": "Pm", "property": "band gap", "method": {"name": "HSE06, without phonons or spin–orbit coupling", "program": "our DFT code", "known_error": "We have no test on such magnets, and in our tests on four magnetic dioxides of actinides HSE06 missed the measured gap by 0.3 eV on average."}, "notes": ["The least direct gap is taken within one spin.", "With americium this gap may depend on the code: in our one test, of its diiodide, VASP's was 0.4 eV narrower than our DFT code's.", "HSE06 can hold up moments and open a false gap in a compound that is really a metal, as many with one d electron or a mixed valence are.", "HSE06 with spin–orbit coupling isn't set up here for magnets.", "Spin–orbit coupling, which is left out, splits a partly filled f shell, and may change this gap markedly.", "Coordinates of k are in the reciprocal axes of the conventional cell.", "The remaining notes are on the crystal's structure and ground state.", "One compound that might be among its lowest competing phases, Ce₅Am₁₁O₂₄ (structure by analogy, space group P1, with 40 atoms in its primitive cell), went uncalculated, so the energy above the hull may be too low.", "Nearly all the compounds of Am from which the hull is built are copies of like elements' compounds, so a missing competing phase is likelier than usual.", "A partly filled 5f shell has several states in r²SCAN, and a calculation can end in one that is up to 0.1 eV per atom above the lowest, with another gap and another ranking of the magnetic orders. In our tests against measurement, r²SCAN bound trivalent americium too weakly, by about 0.8 eV for each Am atom, and tetravalent by 0.4. So it can make americium divalent where it really isn't.", "The ground state's moments on americium are the spins alone, without the orbital moments that spin–orbit coupling brings. In trivalent americium, the usual kind, the orbital moment cancels the spin, so americium may really have no moment.", "r²SCAN puts the filled 5f levels of americium too high and the empty ones too low, which can close a gap, and then makes its magnetic order unreliable.", "The ground state's two gaps alone don't show whether spin–orbit coupling has inverted the bands.", "r²SCAN+U can choose the wrong magnetic order, or give one to a crystal that really has none."], "caution": "The crystal's structure or ground state is in some doubt; see the notes after the results.", "structure": {"cell": {"a": 5.418, "b": 7.744, "c": 5.477, "beta": 90.19}, "sites": [["Ce", "1a", 0.0062, 0, 0.0176], ["Cr", "2c", 0.0108, 0.2508, 0.5549], ["Cr", "2c", 0.5105, 0.2509, 0.0545], ["Am", "1a", 0.514, 0, 0.5173], ["Am", "1b", 0.0136, 0.5, 0.0915], ["Am", "1b", 0.5073, 0.5, 0.5911], ["O", "1a", 0.0828, 0, 0.5714], ["O", "1a", 0.4423, 0, 0.0686], ["O", "1b", 0.5823, 0.5, 0.0384], ["O", "1b", 0.9391, 0.5, 0.5374], ["O", "2c", 0.2095, 0.287, 0.8553], ["O", "2c", 0.3123, 0.2839, 0.3557], ["O", "2c", 0.7093, 0.2152, 0.7538], ["O", "2c", 0.8114, 0.2158, 0.2552]], "relaxed_in": "r²SCAN+U (U = 1 eV on Ce and 1 eV on Cr)", "starting_structure": "a guess, made by putting other elements into another crystal's structure, with its cell estimated from like compounds, by learned potentials and a fit to DFT's volumes"}, "values": {"band_gap_eV": 2.1, "gap_type": "indirect, but nearly direct", "valence_top_at": "zone-boundary point k = (0, 0.5, 0.5)", "conduction_bottom_at": "zone-boundary point k = (0.5, 0, −0.5)", "least_direct_gap_eV": 2.12, "least_direct_gap_at": "zone-boundary point k = (0.5, 0, −0.5)", "band_gap_with_spin_orbit_eV": null, "sizes_of_the_largest_moments_within_atomic_spheres_μB": {"Am": 5.46, "Cr": 2.41, "Ce": 0.94}}, "ground_state": {"method": "r²SCAN+U", "program": "our DFT code", "energy_above_hull_meV_per_atom": 0, "band_gap_eV": 0.0, "band_gap_with_spin_orbit_eV": 0.09, "magnetic_order": "ferrimagnetic", "kind_of_order_is_decided_in_this_method": false}, "notes_on_the_results": {"notes": ["Both edges belong to the majority spin.", "The structure was relaxed as a metal's, since r²SCAN+U leaves it no gap.", "The remaining notes are on the crystal's structure and ground state.", "The magnetic order is undecided, since the lowest states are too close to rank with confidence.", "The crystal comes out as a metal with its U, which suits insulators: a U favours moments, and an order of charges or orbitals that would open a gap can be missed."]}, "run_times": {"this_property": ["Our DFT code, HSE06 single point, 2 runs (20 atoms, 64 k-points, spin-polarised): 45 to 46 min each on 16 vCPUs (Intel Xeon).", "Our DFT code, PBEsol+U single point, 2 runs (20 atoms, 12 k-points, spin-polarised): 55 s to 5.7 min each on 4 vCPUs (Intel Xeon).", "Our DFT code, PBEsol+U search for the lowest filling of the orbitals (20 atoms, 12 k-points, spin-polarised, light settings): 3.9 min on 4 vCPUs (Intel Xeon).", "Our DFT code, HSE06 single point with band energies (20 atoms, 64 k-points, bands at 7 k-points, spin-polarised): 59 min on 16 vCPUs (Intel Xeon).", "Together these used 41 vCPU-hours."]}}